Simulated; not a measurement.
{"formula": "BaTlBi", "space_group": "P3m1", "property": "refractive index and optical absorption", "method": {"name": "r²SCAN with spin–orbit coupling, by independent particles, with the shift that would give HSE06's gap without the coupling, and without excitons, local fields or phonons", "program": "dft", "known_error": "In our tests it missed 15 measured gaps of compounds of Tl, Pb or Bi by 0.4 eV on average, mostly too low, and eight refractive indices were 4% too high."}, "notes": ["Each transition is smeared by 0.1 eV, which limits how well an onset is placed.", "The remaining notes are on the crystal's structure and ground state.", "The ground state's two gaps alone don't show whether spin–orbit coupling has inverted the bands.", "Without spin–orbit coupling, the gap in r²SCAN+rVV10 of a compound of Pb, Bi or Po can be far wider than the real one, as it is in PbTe and Bi₂Te₃.", "With spin–orbit coupling a gap in r²SCAN+rVV10 is usually too narrow, unless the bands are inverted, so it needn't be nearer the real one than the gap without."], "caution": "Some of these results are doubtful; see the notes after them.", "structure": {"cell": {"a": 5.002, "c": 5.181}, "sites": [["Ba", "1a", 0, 0, 0], ["Tl", "1b", "1/3", "2/3", 0.3619], ["Bi", "1c", "2/3", "1/3", 0.6076]], "relaxed_in": "r²SCAN+rVV10", "starting_structure": "a calculated one from the Open Quantum Materials Database"}, "values": {"refractive_index_at_long_wavelengths": 5.58, "electronic_permittivity": 31.1, "refractive_index_at_589_nm": 3.55, "refractive_index_at_589_nm_by_polarisation": {"across c": 3.56, "along c": 3.55}, "birefringence_at_long_wavelengths": 2.142, "birefringence_at_589_nm": 0.011, "abbe_number": null, "onset_of_direct_absorption_at_1_per_μm_eV": 0.38, "onset_above_band_gap_eV": 0.11, "onset_of_direct_absorption_at_10_per_μm_eV": 0.5, "direct_absorption_at_589_nm_per_μm": 50, "efficiency_of_an_ideal_solar_cell_0.5_μm_thick_by_direct_absorption_percent": 3.9}, "ground_state": {"method": "r²SCAN+rVV10", "program": "dft", "energy_above_hull_meV_per_atom": 0, "magnetic_order": "none"}, "notes_on_the_results": {"notes": ["Every transition is moved up by 0.07 eV, which without the coupling would make the least direct gap 1.04 eV, as in HSE06. The coupling narrows r²SCAN's least direct gap by 0.66 eV, to 0.31 eV, which the shift makes 0.38 eV. It narrows r²SCAN's band gap by 0.53 eV, and the same change turns the 0.80 eV in HSE06 into 0.28 eV.", "The polarisations' onsets lie close together: their spread, from where one reaches 1 per μm to where all do, is 0.04 eV.", "Up to 7 eV, the mean ε₂, smoothed by 0.1 eV, has peaks of 21 at 0.6 eV and 20 at 1.4 eV.", "Light of 589 nm lies above the direct gap, so the index there is the real part of a complex one, which we haven't tested and which can change fast with the wavelength. The mean index doesn't rise from 656 nm to 486, where it is 3.73 and 3.18, so it has no Abbe number.", "Sunlight (AM1.5G) offers 69.0 mA/cm² above the band gap of 0.28 eV, of which a film 500 nm thick on a mirror, with no reflection at its front, absorbs 67.1 by direct transitions. With only the radiative loss of a perfect absorber with that gap, a film's efficiency would be 3.9%.", "Without the coupling, by the same functional and shift, absorption would reach 1 per μm at 1.04 eV, which is 0.24 eV above its band gap of 0.80 eV; at 589 nm the absorption would be 46 per μm and the index 4.01; a film's efficiency would be 21.8%.", "The coupling could be strong enough here to have inverted the bands, which this crystal's symmetry wouldn't show. If it has, this isn't an ordinary insulator's spectrum."]}, "run_times": {"this_property": ["r²SCAN single point, 2 runs (3 atoms): 5 s (5×5×5 k-mesh) and 8 s (448 k-points) on 4 vCPUs (AMD EPYC).", "r²SCAN single point with band energies, 4 runs (3 atoms, 180 k-points): from 6 s (bands at 37 k-points) to 14 s (bands at 133 k-points) on 4 vCPUs, summing to 34 s.", "HSE06 single point with band energies (3 atoms, 144 k-points, bands at 5 k-points): 16 s on 16 vCPUs (AMD EPYC).", "r²SCAN+SOC single point with band energies (3 atoms, 144 k-points, with a search for the band edges over many further k-points): 6 s on 16 vCPUs (AMD EPYC).", "r²SCAN+SOC ground state and band symmetries (3 atoms, 6×6×6 k-mesh): 10 s on 16 vCPUs (AMD EPYC).", "r²SCAN+SOC single point with independent-particle optics (3 atoms, 448 k-points, 28,672-point k-mesh for the optics, 88 bands): 4.5 min on 16 vCPUs (AMD EPYC).", "r²SCAN single point with independent-particle optics (3 atoms, 448 k-points, 28,672-point k-mesh for the optics, 44 bands): 46 s on 16 vCPUs (AMD EPYC).", "r²SCAN single point with independent-particle optics (3 atoms, 336 k-points, 44 bands, k·p interpolation between the k-points): 34 s on 4 vCPUs (Intel Xeon).", "Together these used 98 vCPU-minutes."]}}